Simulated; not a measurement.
{"formula": "TaMoO5", "space_group": "C2/c", "property": "band gap", "method": {"name": "HSE06, without phonons or spin–orbit coupling", "program": "dft", "known_error": "In our one test on a magnet of a 4d or 5d metal HSE06's gap was about 2 eV wider than the measured one, and in 44 magnetic insulators of 3d metals it missed by 0.7 eV on average."}, "notes": ["Those differ slightly, which adds to the error of any difference between the runs, and can by itself fail a check.", "The least direct gap is taken within one spin.", "HSE06's band edges were sought on its k-mesh, at points where the ground state's bands lie at or near their edges, and where its own levels pointed to a narrower gap. So a place that symmetry doesn't fix is usually taken from those bands, and is only rough.", "Spin–orbit coupling, which is left out, may change this gap.", "An atomic sphere holds only a third to three quarters of a 4d or 5d ion's spin.", "Coordinates of k are in the reciprocal axes of the conventional cell.", "The remaining notes are on the crystal's structure and ground state.", "The gap in r²SCAN+U may be too narrow, but a U on Mo or W can also open a gap in a crystal that is really a metal.", "r²SCAN+U can choose the wrong magnetic order, or give one to a crystal that really has none.", "A U can give moments to a compound with one d electron that really has none, as it does the metal SrVO₃, and VO₂, whose ions really pair."], "caution": "Some of these results are doubtful; see the notes after them.", "structure": {"cell": {"a": 8.416, "b": 6.228, "c": 7.149, "beta": 115.06}, "sites": [["Ta", "4e", 0, 0.4705, 0.25], ["Mo", "4a", 0, 0, 0], ["O", "4e", 0, 0.1411, 0.25], ["O", "8f", 0.0171, 0.3168, 0.9534], ["O", "8f", 0.2424, 0.0309, 0.6309]], "relaxed_in": "r²SCAN+U (U = 2.7 eV on Mo)", "starting_structure": "a calculated one from the Alexandria database"}, "values": {"band_gap_eV": 1.51, "gap_type": "indirect", "valence_top_at": "near k = (0.04, 0.51, 0)", "conduction_bottom_at": "zone-boundary point k = (0.5, 0.5, 0)", "least_direct_gap_eV": 1.55, "least_direct_gap_at": "zone-boundary point k = (0.5, 0.5, 0)", "band_gap_with_spin_orbit_eV": null, "sizes_of_the_largest_moments_within_atomic_spheres_μB": {"Mo": 0.52}}, "ground_state": {"method": "r²SCAN+U", "program": "dft", "energy_above_hull_meV_per_atom": 58, "band_gap_eV": 1.27, "band_gap_with_spin_orbit_eV": 1.27, "magnetic_order": "ferromagnetic", "kind_of_order_is_decided_in_this_method": false}, "notes_on_the_results": {"notes": ["Both edges belong to the majority spin.", "HSE06 can hold up moments and open a false gap in a compound of a 4d or 5d metal that is really a metal, as many ruthenates and molybdates are.", "HSE06 with spin–orbit coupling isn't set up here for magnets. The change that the coupling makes in r²SCAN+U would leave a gap of 1.51 eV, but what it does to this partly filled shell there needn't hold in HSE06.", "The remaining notes are on the crystal's structure and ground state.", "The magnetic order is undecided, since the lowest states are too close to rank with confidence.", "The gap depends on the order: in r²SCAN+U and on the same k-points, another state, with opposed spins and no net moment, has a gap that is 0.33 eV wider."]}, "run_times": {"this_property": ["HSE06 single point with band energies (14 atoms, 45 k-points, bands at 12 k-points, spin-polarised): 30 s on 16 vCPUs (AMD EPYC).", "PBEsol+U single point, 2 runs (14 atoms, 16 k-points, spin-polarised): 4 to 5 s each on 4 vCPUs (AMD EPYC 9R45).", "PBEsol+U search for the lowest filling of the orbitals (14 atoms, 16 k-points, spin-polarised, light settings): 69 s on 4 vCPUs (Intel Xeon Platinum 8488C).", "HSE06 single point with band energies (14 atoms, 45 k-points, bands at 12 k-points, spin-polarised): 3.3 min on 16 vCPUs (AMD EPYC).", "Together these used 67 vCPU-minutes."]}}